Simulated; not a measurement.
{"formula": "Th2Au", "space_group": "I4/mcm", "property": "surface energy and work function", "of": {"face": "(1 1 0)", "termination": "half a plane of Th, with Th at 1.66 Å beneath it as cut"}, "method": {"name": "r²SCAN on a slab", "program": "dft", "known_error": "In our r²SCAN tests, work functions were 0.2 eV too low on average and up to 0.7 (37 faces of 16 crystals), and five elements' mean surface energies within 21% of measurement; compounds' are untested."}, "notes": ["The surface stress is rough: in our test on one face of a metal, it went from 0.8 to 1.9 N/m with the mesh and the thickness.", "The cut leaves half of one plane on each side, and a face that ends in a whole plane can have very different values.", "The cut breaks 31.4 Th–Th (3.32 to 3.98 Å) and 12.6 Th–Au (3.19 Å) bonds per nm², for the two new faces together.", "The slab is bare and stoichiometric. A learned potential (PET-OMat) chose its cut and starting positions, from which r²SCAN relaxed it. A reconstruction may have been missed, and no other thickness was tried.", "The values leave out spin–orbit coupling."], "structure": {"cell": {"a": 7.461, "c": 6.03}, "sites": [["Th", "8h", 0.1573, 0.6573, 0], ["Au", "4a", 0, 0, 0.25]], "relaxed_in": "r²SCAN", "starting_structure": "a measured one from the Crystallography Open Database", "slab": {"atoms": 36, "thickness_A": 15.8, "surface_cell": {"a": 6.08, "b": 10.47, "gamma": 89.5}}}, "values": {"surface_energy_J_per_m2": 1.36, "work_function_eV": 2.93, "tensile_surface_stress_averaged_over_directions_N_per_m": 0.7, "outer_atoms_move_out_from_slab_middle_A": {"Th": -0.35}}, "ground_state": {"method": "r²SCAN", "program": "dft", "energy_above_hull_meV_per_atom": 0, "magnetic_order": "none"}, "notes_on_the_results": {"notes": ["Another cut of this face gives 1.35 J/m², as the mean of its two sides.", "Another cut of this face gives 1.36 J/m², as the mean of its two sides."]}, "run_times": {"this_property": ["The learned potential PET-OMat, first guess at the structure, which DFT may not use (6 atoms): 10 s on 4 vCPUs (AMD EPYC).", "The learned potential PET-OMat, screening and relaxations of candidate slabs, 3 runs (at most 112 atoms): from 27 s (1 face) to 2.9 min (13 faces) on 16 vCPUs, summing to 3.8 min.", "r²SCAN relaxation in a fixed cell, 5 runs (cell with vacuum): from 32 s (18 atoms, 36 k-points, 6 steps) to 3.8 min (36 atoms, 24 k-points, 6 steps) on 16 vCPUs (AMD EPYC), summing to 8.8 min.", "r²SCAN single point, 6 runs: from 32 s (18 atoms, 81 k-points, cell with vacuum) to 3.4 min (36 atoms, 54 k-points, cell with vacuum) on 16 vCPUs, summing to 9.5 min.", "r²SCAN single point, 3 runs (6 atoms): from 47 s (1,053 k-points) to 1.7 min (1,242 k-points) on 4 vCPUs (AMD EPYC), summing to 3.4 min.", "Together these used 6.1 vCPU-hours.", "These runs were for 5 cuts of its faces together."]}}